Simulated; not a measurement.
{"formula": "Y2Hf4In3N3", "space_group": "C2/c", "property": "Bader charges", "method": {"name": "r²SCAN, with Bader's analysis of the density", "program": "our DFT code", "known_error": "In our tests on over 100 crystals, our DFT code's and VASP's mean charges of an element differed by 0.01 e in the median, and by about 0.3 e at most, in perchlorates, where our DFT code's match a calculation with all the electrons."}, "notes": ["A Bader charge is not an oxidation state: in a salt it's usually smaller, and in an alloy it also counts how the atoms share the space.", "Our own script averages the atoms' charges, and gives any maximum of the density on a bond between two like atoms of a non-metal or metalloid to those atoms.", "Electrons between the atoms, as in an electride, count as an atom's unless the density has a maximum there.", "The values leave out spin–orbit coupling."], "values": {"mean_charges_e": {"Y": 1.61, "Hf": 1.5, "In": -1.06, "N": -2.02}, "mean_basin_volumes_Å3": {"Y": 15.6, "Hf": 14.9, "In": 28.3, "N": 13.3}}, "structure": {"cell": {"a": 10.117, "b": 5.84, "c": 14.993, "beta": 103.06}, "sites": [["Y", "8f", 0.0467, 0.0806, 0.9], ["Hf", "8f", 0.1086, 0.4073, 0.0768], ["Hf", "8f", 0.229, 0.4209, 0.4232], ["In", "4e", 0, 0.4948, 0.25], ["In", "8f", 0.2116, 0.1273, 0.2515], ["N", "4c", 0.25, 0.25, 0], ["N", "8f", 0.0865, 0.2591, 0.5]], "relaxed_in": "r²SCAN", "starting_structure": "a calculated one from the Open Quantum Materials Database"}, "ground_state": {"method": "r²SCAN", "program": "our DFT code", "energy_above_hull_meV_per_atom": 60, "magnetic_order": "none"}, "run_times": {"this_property": ["Our DFT code, r²SCAN single point with Bader charges (24 atoms, 225 k-points): 77 s on 16 vCPUs (Intel Xeon)."]}}